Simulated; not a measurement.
{"formula": "Ba3GeO", "space_group": "I4/mcm", "property": "electric field gradients and quadrupole couplings", "method": {"name": "r²SCAN+rVV10", "program": "dft", "known_error": "In our tests on 74 crystals, 83 quadrupole couplings of various elements lay typically 10% from the measured ones, and within 25% four times in five, though small ones can be far off."}, "notes": ["The gradients are for atoms at rest. Vzz is the tensor's principal value of largest size. A coupling is the size of eQVzz/h, for the isotope's tabulated quadrupole moment Q (Stone, IAEA, INDC(NDS)-0833, 2021). A site's number counts its element's sites in the structure's order."], "caution": "The crystal's structure or ground state is in some doubt; see the notes after the results.", "values": {"sites": {"Ba1": {"Vzz_1e21_V_per_m2": -14.7, "asymmetry": 0.0, "isotope": "137Ba", "quadrupole_coupling_size_MHz": 84.1, "highest_NQR_line_MHz": 42.1}, "Ba2": {"Vzz_1e21_V_per_m2": -12.4, "asymmetry": 0.16, "isotope": "137Ba", "quadrupole_coupling_size_MHz": 70.9, "highest_NQR_line_MHz": 35.6}, "Ge": {"Vzz_1e21_V_per_m2": -2.54, "asymmetry": 0.0, "isotope": "73Ge", "quadrupole_coupling_size_MHz": 12.1, "highest_NQR_line_MHz": 2.01}, "O": {"Vzz_1e21_V_per_m2": -0.67, "asymmetry": 0.0, "Vzz_axis": "along c (towards a neighbouring Ba)", "isotope": "17O", "quadrupole_coupling_size_MHz": 0.412, "highest_NQR_line_MHz": 0.124}}}, "structure": {"cell": {"a": 7.524, "c": 10.747}, "sites": [["Ba", "4a", 0, 0, 0.25], ["Ba", "8h", 0.1987, 0.6987, 0], ["Ge", "4b", 0, 0.5, 0.25], ["O", "4c", 0, 0, 0]], "relaxed_in": "r²SCAN+rVV10", "starting_structure": "a calculated one from the Open Quantum Materials Database"}, "ground_state": {"method": "r²SCAN+rVV10", "program": "dft", "energy_above_hull_meV_per_atom": 9, "magnetic_order": "none"}, "notes_on_the_results": {"notes": ["By Löwdin's projections, O's p orbital along the axis of Vzz holds 1.67 electrons, and the two across it 1.66 each on average. These counts move charge from anions to cations, so they compare only between sites with like neighbours, and to about 0.03 electron. In our tests an imbalance of under 0.2 electron followed the gradient poorly.", "The remaining notes are on the crystal's structure and ground state.", "The crystal lies 9 meV per atom above another structure of this formula, one from the Materials Project in space group Pnma.", "In r²SCAN+rVV10, a gap as narrow as this crystal's is often half the real one, or less."]}, "run_times": {"this_property": ["r²SCAN+rVV10 single point with electric field gradients (10 atoms, 5×5×5 k-mesh): 22 s on 4 vCPUs (Intel Xeon).", "r²SCAN+rVV10 single point (10 atoms, 5×5×5 k-mesh): 17 s on 4 vCPUs (AMD EPYC).", "Together these used 2.6 vCPU-minutes."]}}